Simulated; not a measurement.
{"formula": "Li3TaO4", "space_group": "Pmn2_1", "property": "surface energy and band edges", "of": {"face": "(1 1 0)", "termination": "Li, with O at 0.14 Å and Li at 0.39 Å beneath it as cut"}, "method": {"name": "r²SCAN on a slab, with HSE06 for the band edges that are marked so", "program": "dft", "known_error": "In our tests on ten faces, ionisation energies were on average 0.4 eV off in HSE06 and 0.8 in r²SCAN, and up to 1.1 and 1.7 too low (MgO), and seven faces' affinities 0.3 and 0.4 eV off on average, and up to 0.9 and 1.2; the surface energy is untested."}, "notes": ["The band edges are the crystal's own, and leave out the face's states in the gap.", "The cut breaks 14.3 Li–O (1.95 to 1.97 Å) bonds per nm², for the two new faces together.", "The slab is bare and stoichiometric. A learned potential (PET-OMat) chose its cut and starting positions, from which r²SCAN relaxed it, with its middle held. A reconstruction may have been missed.", "The values leave out spin–orbit coupling.", "The remaining notes are on the crystal's structure and ground state.", "In a wide-gap oxide of Ti, V, Nb, Ta, Mo or W, the gap in r²SCAN is typically 0 to 15% below the measured edge of absorption, by our tests."], "caution": "Some of these results are doubtful; see the notes after them.", "structure": {"cell": {"a": 6.51, "b": 5.605, "c": 4.895}, "sites": [["Li", "2a", 0, 0.187, 0], ["Li", "4b", 0.2456, 0.3397, 0.4984], ["Ta", "2a", 0, 0.8366, 0.5053], ["O", "2a", 0, 0.1542, 0.3977], ["O", "2a", 0, 0.8344, 0.8848], ["O", "4b", 0.2355, 0.6758, 0.3968]], "relaxed_in": "r²SCAN", "starting_structure": "a calculated one from the Alexandria database", "slab": {"atoms": 80, "thickness_A": 21.2, "surface_cell": {"a": 4.9, "b": 8.59, "gamma": 90.0}}}, "values": {"surface_energy_J_per_m2": 0.55, "ionisation_energy_eV": 6.77, "electron_affinity_eV": 0.73, "ionisation_energy_hse06_eV": 7.56, "electron_affinity_hse06_eV": 0.54, "gap_at_face_eV": 5.86, "empty_surface_states_below_conduction_bottom_eV": 0.18, "tensile_surface_stress_averaged_over_directions_N_per_m": -0.3, "outer_atoms_move_out_from_slab_middle_A": {"Li": -0.17}}, "ground_state": {"method": "r²SCAN", "program": "dft", "energy_above_hull_meV_per_atom": 42, "magnetic_order": "none"}, "notes_on_the_results": {"notes": ["The lowest of the face's empty states lies only 0.91 eV under the vacuum level, and so may reach well outside the face.", "The gap is wider than any in our tests, so the band edges may be off by more than in those.", "The remaining notes are on the crystal's structure and ground state.", "The crystal lies 42 meV per atom above another structure of this formula, a measured one (COD 2202041) in space group C2/c."]}, "run_times": {"this_property": ["The learned potential PET-OMat, first guess at the structure, which DFT may not use (16 atoms): 14 s on 4 vCPUs (AMD EPYC).", "The learned potential PET-OMat, screening and relaxations of candidate slabs, 3 runs (at most 128 atoms): from 85 s (1 face) to 5.3 min (13 faces) on 16 vCPUs (Intel Xeon), summing to 8.7 min.", "r²SCAN relaxation in a fixed cell, 6 runs (cell with vacuum): from 10 s (32 atoms, 12 k-points, 5 steps) to 59 s (112 atoms, 4 k-points, 5 steps) on 16 vCPUs, summing to 2.8 min.", "r²SCAN single point, 6 runs: from 7 s (16 atoms, 75 k-points) to 22 s (32 atoms, 20 k-points, cell with vacuum) on 4 vCPUs (AMD EPYC), summing to 75 s.", "r²SCAN single point, 6 runs (cell with vacuum): from 13 s (48 atoms, 15 k-points) to 76 s (176 atoms, 5 k-points) on 16 vCPUs, summing to 2.9 min.", "r²SCAN single point with band energies, 3 runs (cell with vacuum): from 19 s (48 atoms, 20 k-points, bands at 22 k-points) to 2.6 min (176 atoms, 5 k-points, bands at 13 k-points) on 16 vCPUs (AMD EPYC), summing to 4.2 min.", "r²SCAN single point with band energies, 2 runs (16 atoms, bands at 1 k-point): 7 s (36 k-points) and 8 s (54 k-points) on 4 vCPUs (AMD EPYC).", "HSE06 single point with band energies (16 atoms, 36 k-points, bands at 3 k-points): 15 s on 16 vCPUs (AMD EPYC).", "HSE06 single point, 3 runs (cell with vacuum): from 22 s (32 atoms, 6 k-points) to 2.5 min (112 atoms, 3 k-points) on 16 vCPUs (AMD EPYC), summing to 3.7 min.", "Together these used 6.1 vCPU-hours.", "These runs were for 3 cuts of its faces together."]}}